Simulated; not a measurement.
{"formula": "AlZr3N2", "space_group": "P6_3/mmc", "property": "phonon spectrum", "method": {"name": "harmonic phonons by finite displacements in r²SCAN", "program": "The DFT code for the forces and phonopy 4.13 for the interpolation, with our own scripts for the force constants and sums", "known_error": "In our tests on crystals that r²SCAN makes metals without moments, the entropy at 298 K was typically 2% from the measured one and at worst 13% too low (13 crystals), the highest optical frequency at Γ, without any longitudinal shift, typically 4% and at worst 14% (14), and the zone's boundary wasn't tested."}, "notes": ["The force constants are from frozen waves at 8 distinct wavevectors, on a superlattice that is at least 12 Å across.", "The electrons are smeared by 0.15 eV, which weakens any anomaly that comes from the Fermi surface.", "The sums over the modes are given whether or not the crystal survives to each temperature, and leave out anharmonicity, thermal expansion and the electrons' part.", "The k-points can move a metal's low modes far: in our tests a denser mesh raised one by half in one metal, and made a large imaginary one real in another.", "An instability that the Fermi surface causes between the calculated wavevectors could be missed, as could a weak one to a uniform strain.", "The Debye temperature is that of a Debye spectrum with the same mean frequency, and can lie far from the usual one, which rests on the sound waves.", "The dispersion's lines are in the reciprocal axes of the conventional cell, and run from Γ up to the wave that doubles the primitive cell. A point with * is interpolated, which is least sure for the lowest branches, and can make a real mode imaginary."], "structure": {"cell": {"a": 3.227, "c": 19.819}, "sites": [["Al", "2b", 0, 0, 0.25], ["Zr", "2a", 0, 0, 0], ["Zr", "4f", "1/3", "2/3", 0.1336], ["N", "4f", "1/3", "2/3", 0.566]], "relaxed_in": "r²SCAN", "starting_structure": "a calculated one from the Open Quantum Materials Database"}, "values": {"has_imaginary_modes": false, "highest_frequency_cm-1": 520, "optical_frequencies_at_gamma_cm-1": [63, 63, 91, 91, 92, 122, 122, 144, 145, 145, 154, 154, 183, 183, 184, 184, 192, 234, 248, 335, 340, 476, 476, 479, 479, 485, 489, 489, 489, 491, 491, 495, 500], "frequencies_at_zone_boundary_cm-1": {"A": [38, 38, 38, 38, 57, 57, 109, 109, 109, 109, 151, 151, 151, 151, 171, 171, 183, 183, 183, 183, 242, 242, 337, 337, 477, 477, 477, 477, 487, 487, 490, 490, 490, 490, 496, 496], "M": [128, 132, 132, 134, 158, 161, 179, 186, 191, 198, 203, 204, 205, 211, 220, 221, 221, 224, 229, 233, 275, 275, 334, 335, 452, 453, 472, 474, 476, 479, 482, 484, 510, 512, 513, 513], "L": [130, 130, 132, 132, 160, 160, 182, 182, 197, 197, 201, 201, 209, 209, 219, 219, 227, 227, 229, 229, 275, 275, 334, 334, 452, 452, 473, 473, 478, 478, 483, 483, 511, 511, 512, 512]}, "dispersion_cm-1": {"(ζ, 0, 0)": {"ζ = 0": [0, 0, 0, 63, 63, 91, 91, 92, 122, 122, 144, 145, 145, 154, 154, 183, 183, 184, 184, 192, 234, 248, 335, 340, 476, 476, 479, 479, 485, 489, 489, 489, 491, 491, 495, 500], "ζ = 1/4": [103, 115, 123, 127, 136, 141, 147, 157, 159, 161, 162, 174, 179, 187, 194, 196, 197, 217, 218, 226, 228, 235, 333, 336, 461, 462, 470, 471, 472, 476, 486, 486, 495, 497, 511, 512], "ζ = 1/2": [128, 132, 132, 134, 158, 161, 179, 186, 191, 198, 203, 204, 205, 211, 220, 221, 221, 224, 229, 233, 275, 275, 334, 335, 452, 453, 472, 474, 476, 479, 482, 484, 510, 512, 513, 513]}, "(ζ, ζ, 0)": {"ζ = 0": [0, 0, 0, 63, 63, 91, 91, 92, 122, 122, 144, 145, 145, 154, 154, 183, 183, 184, 184, 192, 234, 248, 335, 340, 476, 476, 479, 479, 485, 489, 489, 489, 491, 491, 495, 500], "ζ = 1/3*": [114, 114, 162, 165, 171, 171, 191, 198, 198, 201, 206, 212, 216, 216, 229, 229, 236, 236, 256, 256, 257, 257, 332, 333, 468, 468, 470, 470, 472, 472, 513, 515, 516, 516, 519, 519], "ζ = 1/2": [128, 132, 132, 134, 158, 161, 179, 186, 191, 198, 203, 204, 205, 211, 220, 221, 221, 224, 229, 233, 275, 275, 334, 335, 452, 453, 472, 474, 476, 479, 482, 484, 510, 512, 513, 513]}, "(0, 0, ζ)": {"ζ = 0": [0, 0, 0, 63, 63, 91, 91, 92, 122, 122, 144, 145, 145, 154, 154, 183, 183, 184, 184, 192, 234, 248, 335, 340, 476, 476, 479, 479, 485, 489, 489, 489, 491, 491, 495, 500], "ζ = 1/4*": [19, 19, 29, 55, 55, 81, 98, 98, 118, 118, 147, 147, 153, 153, 153, 183, 183, 184, 184, 186, 237, 247, 336, 339, 477, 477, 478, 478, 485, 488, 490, 490, 491, 491, 495, 498], "ζ = 1/2": [38, 38, 38, 38, 57, 57, 109, 109, 109, 109, 151, 151, 151, 151, 171, 171, 183, 183, 183, 183, 242, 242, 337, 337, 477, 477, 477, 477, 487, 487, 490, 490, 490, 490, 496, 496]}}, "density_of_states": {"bin_width_cm-1": 40, "percent_of_modes": [0, 1, 5, 12, 20, 19, 5, 0, 6, 0, 0, 16, 17, 0]}, "mean_frequency_cm-1": 293, "mean_frequency_by_element_cm-1": {"Al": 220, "Zr": 194, "N": 477}, "debye_temperature_of_the_mean_frequency_K": 562, "widest_gap_cm-1": 112, "branch_groups": [{"branches": 22, "range_cm-1": [0, 275], "kinetic_energy_percent": {"Zr": 79, "Al": 19}}, {"branches": 2, "range_cm-1": [332, 340], "kinetic_energy_percent": {"Al": 89, "Zr": 11}}, {"branches": 12, "range_cm-1": [452, 520], "kinetic_energy_percent": {"N": 97}}], "zero_point_energy_meV_per_atom": 54.5, "vibrational_free_energy_meV_per_atom": {"50 K": 54, "100 K": 53, "200 K": 43, "298 K": 24, "600 K": -71, "1000 K": -255}, "vibrational_entropy_J_per_K_mol_atoms": {"50 K": 0.9, "100 K": 5.0, "200 K": 14.3, "298 K": 21.9, "600 K": 37.6, "1000 K": 50.0}, "isochoric_heat_capacity_J_per_K_mol_atoms": {"50 K": 2.8, "100 K": 9.5, "200 K": 17.3, "298 K": 20.7, "600 K": 23.7, "1000 K": 24.5}, "isochoric_specific_heat_at_298_K_J_per_g_K": 0.378, "mean_on_site_force_constant_N_per_m": {"Al": 88, "Zr": 222, "N": 191}, "rms_displacement_along_one_axis_at_298_K_Å": {"Al": 0.094, "Zr": 0.056, "N": 0.063}, "rms_displacement_along_one_axis_at_0_K_Å": {"Al": 0.057, "Zr": 0.032, "N": 0.052}, "rms_displacement_by_axis_at_298_K_Å": {"Al": {"c": 0.062, "perpendicular to c": 0.107}, "Zr": {"c": 0.058, "perpendicular to c": 0.054}, "N": {"c": 0.065, "perpendicular to c": 0.062}}}, "ground_state": {"method": "r²SCAN", "program": "dft", "energy_above_hull_meV_per_atom": 46, "magnetic_order": "none"}, "notes_on_the_results": {"notes": ["The zone's boundary is listed only where a wave doubles the cell. The softest mode there has 85% of its kinetic energy on Zr, and moves the atoms mostly perpendicular to c."]}, "run_times": {"this_property": ["r²SCAN single point (12 atoms, 1,024 k-points): 40 s on 4 vCPUs (Intel Xeon).", "r²SCAN single point, 46 runs: from 28 s (12 atoms, 1,024 k-points) to 8.1 min (48 atoms, 256 k-points) on 16 vCPUs, summing to 2.0 h.", "phonopy, phonon spectrum and thermal properties from given force constants (12 atoms): 2 s on 4 vCPUs (Intel Xeon).", "phonopy, phonon density of states from given force constants (12 atoms): 2 s on 4 vCPUs (Intel Xeon).", "phonopy, phonon dispersion from given force constants (12 atoms): 1 s on 4 vCPUs (Intel Xeon).", "Together these used 32 vCPU-hours."]}}